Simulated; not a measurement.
{"formula": "PdPt5Zn6", "space_group": "P2/m", "property": "electric field gradients and quadrupole couplings", "method": {"name": "r²SCAN", "program": "our DFT code", "known_error": "These runs use's own PAW data, which differ from the ground state's."}, "notes": ["The gradients are for atoms at rest. Vzz is the tensor's principal value of largest size. A coupling is the size of eQVzz/h, for the isotope's tabulated quadrupole moment Q (Stone, IAEA, INDC(NDS)-0833, 2021). A site's number counts its element's sites in the structure's order.", "Spin–orbit coupling is left out, which can move the gradients at and beside Pt. In our tests it moved some heavy elements' by next to nothing, and Bi's in Bi₂Se₃ by over half."], "caution": "Some of these results are doubtful; see the notes after them.", "values": {"sites": {"Pd": {"Vzz_1e21_V_per_m2": 7.0, "asymmetry": 0.08, "isotope": "105Pd", "quadrupole_coupling_size_MHz": 112, "highest_NQR_line_MHz": 33.5}, "Pt1": {"Vzz_1e21_V_per_m2": 18.0, "asymmetry": 0.28, "Vzz_axis": "at 50° to its shortest bond (to Zn)"}, "Pt2": {"Vzz_1e21_V_per_m2": 17.8, "asymmetry": 0.12, "Vzz_axis": "at 50° to its shortest bond (to Zn)"}, "Pt3": {"Vzz_1e21_V_per_m2": 18.3, "asymmetry": 0.03, "Vzz_axis": "at 50° to its shortest bond (to Zn)"}, "Zn1": {"Vzz_1e21_V_per_m2": -2.42, "asymmetry": 0.2, "isotope": "67Zn", "quadrupole_coupling_size_MHz": 7.14, "highest_NQR_line_MHz": 2.13}, "Zn2": {"Vzz_1e21_V_per_m2": -2.23, "asymmetry": 0.24, "isotope": "67Zn", "quadrupole_coupling_size_MHz": 6.59, "highest_NQR_line_MHz": 1.95}}}, "structure": {"cell": {"a": 4.476, "b": 5.727, "c": 6.683, "beta": 98.79}, "sites": [["Pd", "1a", 0, 0, 0], ["Pt", "1b", 0, 0.5, 0], ["Pt", "2m", 0.3365, 0, 0.6693], ["Pt", "2n", 0.3346, 0.5, 0.6683], ["Zn", "2j", 0.5, 0.2499, 0], ["Zn", "4o", 0.165, 0.2499, 0.3341]], "relaxed_in": "r²SCAN", "starting_structure": "a calculated one from the Alexandria database"}, "ground_state": {"method": "r²SCAN", "program": "our DFT code", "energy_above_hull_meV_per_atom": 0, "magnetic_order": "none"}, "notes_on_the_results": {"notes": ["By Löwdin's projections in our DFT code, Pt1's d orbitals hold 9.35 electrons, and dxy + dx²−y² − (dxz + dyz)/2 − dz² is −0.03, with z along the axis of Vzz; Pt2's d orbitals hold 9.33 electrons, and dxy + dx²−y² − (dxz + dyz)/2 − dz² is −0.04, with z along the axis of Vzz; Pt3's d orbitals hold 9.32 electrons, and dxy + dx²−y² − (dxz + dyz)/2 − dz² is −0.07, with z along the axis of Vzz. These counts move charge from anions to cations, so they compare only between sites with like neighbours, and to about 0.03 electron. A positive imbalance makes Vzz more positive, but uneven p orbitals, which aren't counted, often outweigh it.", "The gradient at Pd, Pt1, Pt2 and Pt3 is what is left of large parts that cancel. In our repeats of gradients over 0.3 × 10²¹ V/m² that passed our other checks, our DFT code's and VASP's sizes differed by over a quarter at 3 of 36 sites of Pd.", "At Pd, Zn1 and Zn2, a coarser mesh of k-points may change the gradient by up to a quarter, or by 0.04 × 10²¹ V/m² where it is small.", "We haven't compared a gradient at Pt1, Pt2 and Pt3 with measurement, so the known error doesn't cover it."]}, "run_times": {"this_property": ["Our DFT code, r²SCAN single point with electric field gradients (12 atoms, 1,120 k-points): 25 s on 16 vCPUs (Intel Xeon).", "Our DFT code, r²SCAN single point with electric field gradients on a coarser k-mesh as a check (12 atoms, 528 k-points): 91 s on 4 vCPUs (Intel Xeon).", "Our DFT code, r²SCAN single point (12 atoms, 528 k-points): 25 s on 16 vCPUs (AMD EPYC).", "Together these used 19 vCPU-minutes."]}}